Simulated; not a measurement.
{"formula": "HfNbAl6", "space_group": "P4/mmm", "property": "electric field gradients and quadrupole couplings", "method": {"name": "r²SCAN", "program": "dft", "known_error": "In our tests on 74 crystals, 83 quadrupole couplings of various elements lay typically 10% from the measured ones, and within 25% four times in five, though small ones can be far off."}, "notes": ["The gradients are for atoms at rest. Vzz is the tensor's principal value of largest size. A coupling is the size of eQVzz/h, for the isotope's tabulated quadrupole moment Q (Stone, IAEA, INDC(NDS)-0833, 2021). A site's number counts its element's sites in the structure's order.", "Spin–orbit coupling is left out, which can move the gradients at and beside Hf. In our tests it moved some heavy elements' by next to nothing, and Bi's in Bi₂Se₃ by over half."], "caution": "Some of these results are doubtful; see the notes after them.", "structure": {"cell": {"a": 3.872, "c": 8.739}, "sites": [["Hf", "1a", 0, 0, 0], ["Nb", "1d", 0.5, 0.5, 0.5], ["Al", "1b", 0, 0, 0.5], ["Al", "1c", 0.5, 0.5, 0], ["Al", "4i", 0, 0.5, 0.2543]], "relaxed_in": "r²SCAN", "starting_structure": "a guess, made by putting other elements into a structure that a learned potential had relaxed, and scaling its cell"}, "values": {"sites": {"Hf": {"Vzz_1e21_V_per_m2": -10.0, "asymmetry": 0.0, "isotope": "177Hf", "quadrupole_coupling_size_MHz": 818, "highest_NQR_line_MHz": 175}, "Nb": {"Vzz_1e21_V_per_m2": -8.89, "asymmetry": 0.0, "isotope": "93Nb", "quadrupole_coupling_size_MHz": 68.8, "highest_NQR_line_MHz": 11.5}, "Al1": {"Vzz_1e21_V_per_m2": 3.73, "asymmetry": 0.0, "Vzz_axis": "along c", "isotope": "27Al", "quadrupole_coupling_size_MHz": 13.2, "highest_NQR_line_MHz": 3.96}, "Al2": {"Vzz_1e21_V_per_m2": 4.04, "asymmetry": 0.0, "Vzz_axis": "along c", "isotope": "27Al", "quadrupole_coupling_size_MHz": 14.3, "highest_NQR_line_MHz": 4.29}, "Al3": {"Vzz_1e21_V_per_m2": -1.17, "asymmetry": 0.28, "Vzz_axis": "along c", "isotope": "27Al", "quadrupole_coupling_size_MHz": 4.14, "highest_NQR_line_MHz": 1.22}}}, "ground_state": {"method": "r²SCAN", "program": "dft", "energy_above_hull_meV_per_atom": 13, "magnetic_order": "none"}, "notes_on_the_results": {"notes": ["By Löwdin's projections, Al1's p orbital along the axis of Vzz holds 0.53 electrons, and the two across it 0.73 each on average; Al2's p orbital along the axis of Vzz holds 0.53 electrons, and the two across it 0.76 each on average; Al3's p orbital along the axis of Vzz holds 0.81 electrons, and the two across it 0.71 each on average. These counts move charge from anions to cations, so they compare only between sites with like neighbours, and to about 0.03 electron. In our tests such counts followed large changes of a gradient, but not always those of about 10%.", "At Hf and Nb, a coarser mesh of k-points may change the gradient by up to a quarter, or by 0.04 × 10²¹ V/m² where it is small."]}, "run_times": {"this_property": ["r²SCAN single point with electric field gradients (8 atoms, 3,072 k-points): 10 s on 16 vCPUs (AMD EPYC).", "r²SCAN single point with electric field gradients (8 atoms, 1,440 k-points): 18 s on 4 vCPUs (AMD EPYC).", "r²SCAN single point (8 atoms, 648 k-points): 11 s on 4 vCPUs (AMD EPYC).", "Together these used 4.6 vCPU-minutes."]}}